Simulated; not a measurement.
{"series": "On α-cristobalite SiO₂(101) with 4.9 F per nm², a reagent hands one CH₃ to one Si atom, and leaves with one of the surface's halogen atoms", "what_changes": "the reagent", "about": "These values are gathered from the members' own records, and the series may have further members that aren't given here. A pair of members is compared in the methods that have both. The methods disagree on it if two put it in opposite orders, each by more than any stated margin, and it's otherwise too close to tell if one is within that margin. Signs are counted likewise. A percentage is null where the mean size is within the margin. Agreement between methods doesn't show that they're right.", "quantities": [{"quantity": "the barrier from the lowest earlier minimum on the surface to the saddle, in eV", "methods_and_checks": [{"for": ["Al(CH₃)₃", "AlCl(CH₃)₂", "AlF(CH₃)₂", "B(CH₃)₃", "Ga(CH₃)₃", "Si(CH₃)₄", "Sn(CH₃)₄", "Zn(CH₃)₂"], "about": "A model of a step in thermal atomic layer etching. Materials and reagents are varied systematically, so this pair needn't be a known or workable etch. A star marks what is bound to the surface. Each gas is the one written molecule, though some would condense or form dimers, as those of Al and Ga do strongly. Plane-wave PAW DFT on slabs in the DFT code, with no zero-point terms. A learned potential proposed the structures, r²SCAN+rVV10 converged them, and any other method is a single point on those. This sort missed our check against the temperatures at which chlorosilanes begin to exchange Cl for F on fluoride powders, which tests only an order. Over 14 cases, the path's highest point over the free reagent in r²SCAN+rVV10 put 16 of 22 like pairs (73%) in the measured order, where the mark was 75% and chance gives 50%. No other reagent or sort of surface was tested. Si(CH₃)₄, which doesn't react, lay above SiCl₄ on 5 of the 5 fluorides that have both values, where the mark was 5 of 6. No single step's measured barrier was found. RPBE has no dispersion term, so can put a state that dispersion binds, as it does a large adsorbed molecule, far too high. The methods' agreement is therefore also counted without it. A value “on a cluster” is a hybrid's on the slab, corrected to the named method on a cluster that is cut from it, and so isn't independent of that hybrid's. A search with twice the effort and another seed led DFT to a highest saddle or a product over 0.1 eV lower in 8 of 28 repeated cases (by up to 1.19 eV), and to another sort of outcome in 3. On bare oxides alone, it found a lower one in 4 of 7. "}, {"for": ["In(CH₃)₃"], "about": "A model of a step in thermal atomic layer etching. Materials and reagents are varied systematically, so this pair needn't be a known or workable etch. A star marks what is bound to the surface. Each gas is the one written molecule, though some would condense or form dimers, as those of Al and Ga do strongly. Plane-wave PAW DFT on slabs in the DFT code, with no zero-point terms. A learned potential proposed the structures, r²SCAN+rVV10 converged them, and any other method is a single point on those. This sort missed our check against the temperatures at which chlorosilanes begin to exchange Cl for F on fluoride powders, which tests only an order. Over 14 cases, the path's highest point over the free reagent in r²SCAN+rVV10 put 16 of 22 like pairs (73%) in the measured order, where the mark was 75% and chance gives 50%. No other reagent or sort of surface was tested. Si(CH₃)₄, which doesn't react, lay above SiCl₄ on 5 of the 5 fluorides that have both values, where the mark was 5 of 6. No single step's measured barrier was found. RPBE has no dispersion term, so can put a state that dispersion binds, as it does a large adsorbed molecule, far too high. The methods' agreement is therefore also counted without it. A search with twice the effort and another seed led DFT to a highest saddle or a product over 0.1 eV lower in 8 of 28 repeated cases (by up to 1.19 eV), and to another sort of outcome in 3. On bare oxides alone, it found a lower one in 4 of 7. "}], "members": [{"member": "Al(CH₃)₃", "note": "F* + Al(CH₃)₃ → CH₃* + AlF(CH₃)₂. Al goes to a terminal F of the same Si atom. The Al–F bond is already made at the path's start, and its forming may have a barrier.", "r²SCAN+rVV10": 0.59, "CCSD(T) on a cluster": 0.72, "HSE06-D3(BJ)": 0.62, "rev-vdW-DF2": 0.59, "RPBE": 0.79, "ωB97M-V": 0.63}, {"member": "AlCl(CH₃)₂", "note": "F* + AlCl(CH₃)₂ → CH₃* + AlFCl(CH₃). Al goes to a terminal F of the same Si atom. The Al–F bond is already made at the path's start, and its forming may have a barrier.", "r²SCAN+rVV10": 0.84, "CCSD(T) on a cluster": 0.98, "HSE06-D3(BJ)": 0.87, "rev-vdW-DF2": 0.82, "RPBE": 0.97, "ωB97M-V": 0.9}, {"member": "AlF(CH₃)₂", "note": "F* + AlF(CH₃)₂ → CH₃* + AlF₂(CH₃). Al goes to a terminal F of the same Si atom. The Al–F bond is already made at the path's start, and its forming may have a barrier.", "r²SCAN+rVV10": 0.85, "CCSD(T) on a cluster": 0.97, "HSE06-D3(BJ)": 0.86, "rev-vdW-DF2": 0.82, "RPBE": 0.99, "ωB97M-V": 0.89}, {"member": "B(CH₃)₃", "note": "F* + B(CH₃)₃ → CH₃* + BF(CH₃)₂. B goes to a terminal F of the same Si atom.", "r²SCAN+rVV10": 1.82, "CCSD(T) on a cluster": 1.99, "HSE06-D3(BJ)": 1.84, "rev-vdW-DF2": 1.76, "RPBE": 2.04, "ωB97M-V": 1.84}, {"member": "Ga(CH₃)₃", "note": "F* + Ga(CH₃)₃ → CH₃* + GaF(CH₃)₂. Ga goes to a terminal F of the same Si atom.", "r²SCAN+rVV10": 1.01, "CCSD(T) on a cluster": 1.19, "HSE06-D3(BJ)": 1.05, "rev-vdW-DF2": 0.98, "RPBE": 1.22, "ωB97M-V": 1.06}, {"member": "In(CH₃)₃", "note": "F* + In(CH₃)₃ → CH₃* + InF(CH₃)₂. In goes to a terminal F of the same Si atom.", "r²SCAN+rVV10": 0.86, "HSE06-D3(BJ)": 0.92, "rev-vdW-DF2": 0.85, "RPBE": 1.21, "ωB97M-V": 0.91}, {"member": "Si(CH₃)₄", "note": "F* + Si(CH₃)₄ → CH₃* + SiF(CH₃)₃. Si goes to a terminal F of the same Si atom.", "r²SCAN+rVV10": 2.52, "CCSD(T) on a cluster": 2.76, "HSE06-D3(BJ)": 2.58, "rev-vdW-DF2": 2.45, "RPBE": 2.92, "ωB97M-V": 2.51}, {"member": "Sn(CH₃)₄", "note": "F* + Sn(CH₃)₄ → CH₃* + SnF(CH₃)₃. Sn goes to a terminal F of the same Si atom.", "r²SCAN+rVV10": 1.77, "CCSD(T) on a cluster": 2.02, "HSE06-D3(BJ)": 1.87, "rev-vdW-DF2": 1.72, "RPBE": 1.91, "ωB97M-V": 1.83}, {"member": "Zn(CH₃)₂", "note": "F* + Zn(CH₃)₂ → CH₃* + ZnF(CH₃). Zn goes to a terminal F of the same Si atom.", "r²SCAN+rVV10": 1.25, "CCSD(T) on a cluster": 1.28, "HSE06-D3(BJ)": 1.27, "rev-vdW-DF2": 1.28, "RPBE": 1.49, "ωB97M-V": 1.27}], "agreement": {"margin": 0.03, "all methods but CCSD(T) on a cluster and RPBE": {"on_each_member's_sign": {"agree": 9, "disagree": 0}, "on_each_pair's_order": {"agree": 32, "disagree": 0, "too_close_to_tell": 4}}, "all methods": {"on_each_member's_sign": {"agree": 9, "disagree": 0}, "on_each_pair's_order": {"agree": 31, "disagree": 0, "too_close_to_tell": 5}}, "HSE06-D3(BJ) against r²SCAN+rVV10": {"on_each_member's_sign": {"agree": 9, "disagree": 0}, "on_each_pair's_order": {"agree": 32, "disagree": 0, "too_close_to_tell": 4}, "mean_difference": 0.0411, "mean_absolute_difference_as_percent_of_the_mean_size": 3.2, "mean_absolute_difference_in_changes_between_members_as_percent_of_their_mean_size": 4.4}, "rev-vdW-DF2 against r²SCAN+rVV10": {"on_each_member's_sign": {"agree": 9, "disagree": 0}, "on_each_pair's_order": {"agree": 33, "disagree": 0, "too_close_to_tell": 3}, "mean_difference": -0.0267, "mean_absolute_difference_as_percent_of_the_mean_size": 2.6, "mean_absolute_difference_in_changes_between_members_as_percent_of_their_mean_size": 5.2}, "ωB97M-V against r²SCAN+rVV10": {"on_each_member's_sign": {"agree": 9, "disagree": 0}, "on_each_pair's_order": {"agree": 32, "disagree": 0, "too_close_to_tell": 4}, "mean_difference": 0.0367, "mean_absolute_difference_as_percent_of_the_mean_size": 3.0, "mean_absolute_difference_in_changes_between_members_as_percent_of_their_mean_size": 3.6}, "RPBE against r²SCAN+rVV10": {"on_each_member's_sign": {"agree": 9, "disagree": 0}, "on_each_pair's_order": {"agree": 32, "disagree": 0, "too_close_to_tell": 4}, "mean_difference": 0.226, "mean_absolute_difference_as_percent_of_the_mean_size": 17.6, "mean_absolute_difference_in_changes_between_members_as_percent_of_their_mean_size": 15.0}, "CCSD(T) on a cluster against r²SCAN+rVV10": {"on_each_member's_sign": {"agree": 8, "disagree": 0}, "on_each_pair's_order": {"agree": 26, "disagree": 0, "too_close_to_tell": 2}, "mean_difference": 0.157, "mean_absolute_difference_as_percent_of_the_mean_size": 11.8, "mean_absolute_difference_in_changes_between_members_as_percent_of_their_mean_size": 10.8}}}, {"quantity": "the largest rise on the whole way from the reactants to the products, any desorption included, in eV", "methods_and_checks": [{"for": ["Al(CH₃)₃", "AlCl(CH₃)₂", "AlF(CH₃)₂", "B(CH₃)₃", "Ga(CH₃)₃", "Si(CH₃)₄", "Sn(CH₃)₄", "Zn(CH₃)₂"], "about": "A model of a step in thermal atomic layer etching. Materials and reagents are varied systematically, so this pair needn't be a known or workable etch. A star marks what is bound to the surface. Each gas is the one written molecule, though some would condense or form dimers, as those of Al and Ga do strongly. Plane-wave PAW DFT on slabs in the DFT code, with no zero-point terms. A learned potential proposed the structures, r²SCAN+rVV10 converged them, and any other method is a single point on those. This sort missed our check against the temperatures at which chlorosilanes begin to exchange Cl for F on fluoride powders, which tests only an order. Over 14 cases, the path's highest point over the free reagent in r²SCAN+rVV10 put 16 of 22 like pairs (73%) in the measured order, where the mark was 75% and chance gives 50%. No other reagent or sort of surface was tested. Si(CH₃)₄, which doesn't react, lay above SiCl₄ on 5 of the 5 fluorides that have both values, where the mark was 5 of 6. No single step's measured barrier was found. RPBE has no dispersion term, so can put a state that dispersion binds, as it does a large adsorbed molecule, far too high. The methods' agreement is therefore also counted without it. A value “on a cluster” is a hybrid's on the slab, corrected to the named method on a cluster that is cut from it, and so isn't independent of that hybrid's. A search with twice the effort and another seed led DFT to a highest saddle or a product over 0.1 eV lower in 8 of 28 repeated cases (by up to 1.19 eV), and to another sort of outcome in 3. On bare oxides alone, it found a lower one in 4 of 7. "}, {"for": ["In(CH₃)₃"], "about": "A model of a step in thermal atomic layer etching. Materials and reagents are varied systematically, so this pair needn't be a known or workable etch. A star marks what is bound to the surface. Each gas is the one written molecule, though some would condense or form dimers, as those of Al and Ga do strongly. Plane-wave PAW DFT on slabs in the DFT code, with no zero-point terms. A learned potential proposed the structures, r²SCAN+rVV10 converged them, and any other method is a single point on those. This sort missed our check against the temperatures at which chlorosilanes begin to exchange Cl for F on fluoride powders, which tests only an order. Over 14 cases, the path's highest point over the free reagent in r²SCAN+rVV10 put 16 of 22 like pairs (73%) in the measured order, where the mark was 75% and chance gives 50%. No other reagent or sort of surface was tested. Si(CH₃)₄, which doesn't react, lay above SiCl₄ on 5 of the 5 fluorides that have both values, where the mark was 5 of 6. No single step's measured barrier was found. RPBE has no dispersion term, so can put a state that dispersion binds, as it does a large adsorbed molecule, far too high. The methods' agreement is therefore also counted without it. A search with twice the effort and another seed led DFT to a highest saddle or a product over 0.1 eV lower in 8 of 28 repeated cases (by up to 1.19 eV), and to another sort of outcome in 3. On bare oxides alone, it found a lower one in 4 of 7. "}], "members": [{"member": "Al(CH₃)₃", "note": "F* + Al(CH₃)₃ → CH₃* + AlF(CH₃)₂. Al goes to a terminal F of the same Si atom. The Al–F bond is already made at the path's start, and its forming may have a barrier.", "r²SCAN+rVV10": 0.69, "CCSD(T) on a cluster": 0.72, "HSE06-D3(BJ)": 0.64, "rev-vdW-DF2": 0.59, "RPBE": 0.96, "ωB97M-V": 0.66}, {"member": "AlCl(CH₃)₂", "note": "F* + AlCl(CH₃)₂ → CH₃* + AlFCl(CH₃). Al goes to a terminal F of the same Si atom. The Al–F bond is already made at the path's start, and its forming may have a barrier.", "r²SCAN+rVV10": 0.84, "CCSD(T) on a cluster": 0.98, "HSE06-D3(BJ)": 0.87, "rev-vdW-DF2": 0.82, "RPBE": 1.13, "ωB97M-V": 0.9}, {"member": "AlF(CH₃)₂", "note": "F* + AlF(CH₃)₂ → CH₃* + AlF₂(CH₃). Al goes to a terminal F of the same Si atom. The Al–F bond is already made at the path's start, and its forming may have a barrier.", "r²SCAN+rVV10": 0.85, "CCSD(T) on a cluster": 0.97, "HSE06-D3(BJ)": 0.86, "rev-vdW-DF2": 0.82, "RPBE": 1.03, "ωB97M-V": 0.89}, {"member": "B(CH₃)₃", "note": "F* + B(CH₃)₃ → CH₃* + BF(CH₃)₂. B goes to a terminal F of the same Si atom.", "r²SCAN+rVV10": 1.82, "CCSD(T) on a cluster": 1.99, "HSE06-D3(BJ)": 1.84, "rev-vdW-DF2": 1.76, "RPBE": 2.28, "ωB97M-V": 1.84}, {"member": "Ga(CH₃)₃", "note": "F* + Ga(CH₃)₃ → CH₃* + GaF(CH₃)₂. Ga goes to a terminal F of the same Si atom.", "r²SCAN+rVV10": 1.01, "CCSD(T) on a cluster": 1.19, "HSE06-D3(BJ)": 1.05, "rev-vdW-DF2": 0.98, "RPBE": 1.48, "ωB97M-V": 1.06}, {"member": "In(CH₃)₃", "note": "F* + In(CH₃)₃ → CH₃* + InF(CH₃)₂. In goes to a terminal F of the same Si atom.", "r²SCAN+rVV10": 0.86, "HSE06-D3(BJ)": 0.92, "rev-vdW-DF2": 0.85, "RPBE": 1.48, "ωB97M-V": 0.91}, {"member": "Si(CH₃)₄", "note": "F* + Si(CH₃)₄ → CH₃* + SiF(CH₃)₃. Si goes to a terminal F of the same Si atom.", "r²SCAN+rVV10": 2.52, "CCSD(T) on a cluster": 2.76, "HSE06-D3(BJ)": 2.58, "rev-vdW-DF2": 2.45, "RPBE": 3.16, "ωB97M-V": 2.51}, {"member": "Sn(CH₃)₄", "note": "F* + Sn(CH₃)₄ → CH₃* + SnF(CH₃)₃. Sn goes to a terminal F of the same Si atom.", "r²SCAN+rVV10": 1.77, "CCSD(T) on a cluster": 2.02, "HSE06-D3(BJ)": 1.87, "rev-vdW-DF2": 1.72, "RPBE": 2.28, "ωB97M-V": 1.83}, {"member": "Zn(CH₃)₂", "note": "F* + Zn(CH₃)₂ → CH₃* + ZnF(CH₃). Zn goes to a terminal F of the same Si atom.", "r²SCAN+rVV10": 1.25, "CCSD(T) on a cluster": 1.28, "HSE06-D3(BJ)": 1.27, "rev-vdW-DF2": 1.28, "RPBE": 1.77, "ωB97M-V": 1.27}], "agreement": {"margin": 0.03, "all methods but CCSD(T) on a cluster and RPBE": {"on_each_member's_sign": {"agree": 9, "disagree": 0}, "on_each_pair's_order": {"agree": 32, "disagree": 0, "too_close_to_tell": 4}}, "all methods": {"on_each_member's_sign": {"agree": 9, "disagree": 0}, "on_each_pair's_order": {"agree": 31, "disagree": 0, "too_close_to_tell": 5}}, "HSE06-D3(BJ) against r²SCAN+rVV10": {"on_each_member's_sign": {"agree": 9, "disagree": 0}, "on_each_pair's_order": {"agree": 32, "disagree": 0, "too_close_to_tell": 4}, "mean_difference": 0.0322, "mean_absolute_difference_as_percent_of_the_mean_size": 3.4, "mean_absolute_difference_in_changes_between_members_as_percent_of_their_mean_size": 6.8}, "rev-vdW-DF2 against r²SCAN+rVV10": {"on_each_member's_sign": {"agree": 9, "disagree": 0}, "on_each_pair's_order": {"agree": 33, "disagree": 0, "too_close_to_tell": 3}, "mean_difference": -0.0378, "mean_absolute_difference_as_percent_of_the_mean_size": 3.4, "mean_absolute_difference_in_changes_between_members_as_percent_of_their_mean_size": 6.4}, "ωB97M-V against r²SCAN+rVV10": {"on_each_member's_sign": {"agree": 9, "disagree": 0}, "on_each_pair's_order": {"agree": 32, "disagree": 0, "too_close_to_tell": 4}, "mean_difference": 0.0289, "mean_absolute_difference_as_percent_of_the_mean_size": 2.9, "mean_absolute_difference_in_changes_between_members_as_percent_of_their_mean_size": 5.3}, "RPBE against r²SCAN+rVV10": {"on_each_member's_sign": {"agree": 9, "disagree": 0}, "on_each_pair's_order": {"agree": 31, "disagree": 0, "too_close_to_tell": 5}, "mean_difference": 0.44, "mean_absolute_difference_as_percent_of_the_mean_size": 34.1, "mean_absolute_difference_in_changes_between_members_as_percent_of_their_mean_size": 27.2}, "CCSD(T) on a cluster against r²SCAN+rVV10": {"on_each_member's_sign": {"agree": 8, "disagree": 0}, "on_each_pair's_order": {"agree": 26, "disagree": 0, "too_close_to_tell": 2}, "mean_difference": 0.145, "mean_absolute_difference_as_percent_of_the_mean_size": 10.8, "mean_absolute_difference_in_changes_between_members_as_percent_of_their_mean_size": 13.5}}}, {"quantity": "the saddle's energy from the gas, in eV", "methods_and_checks": [{"for": ["Al(CH₃)₃", "AlCl(CH₃)₂", "AlF(CH₃)₂", "B(CH₃)₃", "Ga(CH₃)₃", "Si(CH₃)₄", "Sn(CH₃)₄", "Zn(CH₃)₂"], "about": "A model of a step in thermal atomic layer etching. Materials and reagents are varied systematically, so this pair needn't be a known or workable etch. A star marks what is bound to the surface. Each gas is the one written molecule, though some would condense or form dimers, as those of Al and Ga do strongly. Plane-wave PAW DFT on slabs in the DFT code, with no zero-point terms. A learned potential proposed the structures, r²SCAN+rVV10 converged them, and any other method is a single point on those. This sort missed our check against the temperatures at which chlorosilanes begin to exchange Cl for F on fluoride powders, which tests only an order. Over 14 cases, the path's highest point over the free reagent in r²SCAN+rVV10 put 16 of 22 like pairs (73%) in the measured order, where the mark was 75% and chance gives 50%. No other reagent or sort of surface was tested. Si(CH₃)₄, which doesn't react, lay above SiCl₄ on 5 of the 5 fluorides that have both values, where the mark was 5 of 6. No single step's measured barrier was found. RPBE has no dispersion term, so can put a state that dispersion binds, as it does a large adsorbed molecule, far too high. The methods' agreement is therefore also counted without it. A value “on a cluster” is a hybrid's on the slab, corrected to the named method on a cluster that is cut from it, and so isn't independent of that hybrid's. A search with twice the effort and another seed led DFT to a highest saddle or a product over 0.1 eV lower in 8 of 28 repeated cases (by up to 1.19 eV), and to another sort of outcome in 3. On bare oxides alone, it found a lower one in 4 of 7. "}, {"for": ["In(CH₃)₃"], "about": "A model of a step in thermal atomic layer etching. Materials and reagents are varied systematically, so this pair needn't be a known or workable etch. A star marks what is bound to the surface. Each gas is the one written molecule, though some would condense or form dimers, as those of Al and Ga do strongly. Plane-wave PAW DFT on slabs in the DFT code, with no zero-point terms. A learned potential proposed the structures, r²SCAN+rVV10 converged them, and any other method is a single point on those. This sort missed our check against the temperatures at which chlorosilanes begin to exchange Cl for F on fluoride powders, which tests only an order. Over 14 cases, the path's highest point over the free reagent in r²SCAN+rVV10 put 16 of 22 like pairs (73%) in the measured order, where the mark was 75% and chance gives 50%. No other reagent or sort of surface was tested. Si(CH₃)₄, which doesn't react, lay above SiCl₄ on 5 of the 5 fluorides that have both values, where the mark was 5 of 6. No single step's measured barrier was found. RPBE has no dispersion term, so can put a state that dispersion binds, as it does a large adsorbed molecule, far too high. The methods' agreement is therefore also counted without it. A search with twice the effort and another seed led DFT to a highest saddle or a product over 0.1 eV lower in 8 of 28 repeated cases (by up to 1.19 eV), and to another sort of outcome in 3. On bare oxides alone, it found a lower one in 4 of 7. "}], "members": [{"member": "Al(CH₃)₃", "note": "F* + Al(CH₃)₃ → CH₃* + AlF(CH₃)₂. Al goes to a terminal F of the same Si atom. The Al–F bond is already made at the path's start, and its forming may have a barrier.", "r²SCAN+rVV10": 0.11, "CCSD(T) on a cluster": 0.26, "HSE06-D3(BJ)": 0.13, "rev-vdW-DF2": 0.22, "RPBE": 0.96, "ωB97M-V": 0.15}, {"member": "AlCl(CH₃)₂", "note": "F* + AlCl(CH₃)₂ → CH₃* + AlFCl(CH₃). Al goes to a terminal F of the same Si atom. The Al–F bond is already made at the path's start, and its forming may have a barrier.", "r²SCAN+rVV10": 0.25, "CCSD(T) on a cluster": 0.42, "HSE06-D3(BJ)": 0.27, "rev-vdW-DF2": 0.37, "RPBE": 1.13, "ωB97M-V": 0.3}, {"member": "AlF(CH₃)₂", "note": "F* + AlF(CH₃)₂ → CH₃* + AlF₂(CH₃). Al goes to a terminal F of the same Si atom. The Al–F bond is already made at the path's start, and its forming may have a barrier.", "r²SCAN+rVV10": 0.23, "CCSD(T) on a cluster": 0.4, "HSE06-D3(BJ)": 0.28, "rev-vdW-DF2": 0.37, "RPBE": 1.03, "ωB97M-V": 0.3}, {"member": "B(CH₃)₃", "note": "F* + B(CH₃)₃ → CH₃* + BF(CH₃)₂. B goes to a terminal F of the same Si atom.", "r²SCAN+rVV10": 1.5, "CCSD(T) on a cluster": 1.67, "HSE06-D3(BJ)": 1.52, "rev-vdW-DF2": 1.5, "RPBE": 2.28, "ωB97M-V": 1.51}, {"member": "Ga(CH₃)₃", "note": "F* + Ga(CH₃)₃ → CH₃* + GaF(CH₃)₂. Ga goes to a terminal F of the same Si atom.", "r²SCAN+rVV10": 0.58, "CCSD(T) on a cluster": 0.78, "HSE06-D3(BJ)": 0.63, "rev-vdW-DF2": 0.66, "RPBE": 1.48, "ωB97M-V": 0.63}, {"member": "In(CH₃)₃", "note": "F* + In(CH₃)₃ → CH₃* + InF(CH₃)₂. In goes to a terminal F of the same Si atom.", "r²SCAN+rVV10": 0.37, "HSE06-D3(BJ)": 0.43, "rev-vdW-DF2": 0.49, "RPBE": 1.48, "ωB97M-V": 0.42}, {"member": "Si(CH₃)₄", "note": "F* + Si(CH₃)₄ → CH₃* + SiF(CH₃)₃. Si goes to a terminal F of the same Si atom.", "r²SCAN+rVV10": 2.17, "CCSD(T) on a cluster": 2.4, "HSE06-D3(BJ)": 2.19, "rev-vdW-DF2": 2.16, "RPBE": 3.16, "ωB97M-V": 2.14}, {"member": "Sn(CH₃)₄", "note": "F* + Sn(CH₃)₄ → CH₃* + SnF(CH₃)₃. Sn goes to a terminal F of the same Si atom.", "r²SCAN+rVV10": 1.35, "CCSD(T) on a cluster": 1.61, "HSE06-D3(BJ)": 1.41, "rev-vdW-DF2": 1.38, "RPBE": 2.28, "ωB97M-V": 1.4}, {"member": "Zn(CH₃)₂", "note": "F* + Zn(CH₃)₂ → CH₃* + ZnF(CH₃). Zn goes to a terminal F of the same Si atom.", "r²SCAN+rVV10": 0.88, "CCSD(T) on a cluster": 0.91, "HSE06-D3(BJ)": 0.89, "rev-vdW-DF2": 1.02, "RPBE": 1.77, "ωB97M-V": 0.91}], "agreement": {"margin": 0.03, "all methods but CCSD(T) on a cluster and RPBE": {"on_each_member's_sign": {"agree": 9, "disagree": 0}, "on_each_pair's_order": {"agree": 35, "disagree": 0, "too_close_to_tell": 1}}, "all methods": {"on_each_member's_sign": {"agree": 9, "disagree": 0}, "on_each_pair's_order": {"agree": 33, "disagree": 0, "too_close_to_tell": 3}}, "HSE06-D3(BJ) against r²SCAN+rVV10": {"on_each_member's_sign": {"agree": 9, "disagree": 0}, "on_each_pair's_order": {"agree": 35, "disagree": 0, "too_close_to_tell": 1}, "mean_difference": 0.0344, "mean_absolute_difference_as_percent_of_the_mean_size": 4.2, "mean_absolute_difference_in_changes_between_members_as_percent_of_their_mean_size": 2.8}, "rev-vdW-DF2 against r²SCAN+rVV10": {"on_each_member's_sign": {"agree": 9, "disagree": 0}, "on_each_pair's_order": {"agree": 35, "disagree": 0, "too_close_to_tell": 1}, "mean_difference": 0.0811, "mean_absolute_difference_as_percent_of_the_mean_size": 10.1, "mean_absolute_difference_in_changes_between_members_as_percent_of_their_mean_size": 8.4}, "ωB97M-V against r²SCAN+rVV10": {"on_each_member's_sign": {"agree": 9, "disagree": 0}, "on_each_pair's_order": {"agree": 35, "disagree": 0, "too_close_to_tell": 1}, "mean_difference": 0.0356, "mean_absolute_difference_as_percent_of_the_mean_size": 5.1, "mean_absolute_difference_in_changes_between_members_as_percent_of_their_mean_size": 3.9}, "RPBE against r²SCAN+rVV10": {"on_each_member's_sign": {"agree": 9, "disagree": 0}, "on_each_pair's_order": {"agree": 33, "disagree": 0, "too_close_to_tell": 3}, "mean_difference": 0.903, "mean_absolute_difference_as_percent_of_the_mean_size": 109.3, "mean_absolute_difference_in_changes_between_members_as_percent_of_their_mean_size": 14.0}, "CCSD(T) on a cluster against r²SCAN+rVV10": {"on_each_member's_sign": {"agree": 8, "disagree": 0}, "on_each_pair's_order": {"agree": 27, "disagree": 0, "too_close_to_tell": 1}, "mean_difference": 0.173, "mean_absolute_difference_as_percent_of_the_mean_size": 19.5, "mean_absolute_difference_in_changes_between_members_as_percent_of_their_mean_size": 8.6}}}, {"quantity": "the adsorption energy, in eV", "methods_and_checks": [{"for": ["Al(CH₃)₃", "AlCl(CH₃)₂", "AlF(CH₃)₂", "B(CH₃)₃", "Ga(CH₃)₃", "Si(CH₃)₄", "Sn(CH₃)₄", "Zn(CH₃)₂"], "about": "A model of a step in thermal atomic layer etching. Materials and reagents are varied systematically, so this pair needn't be a known or workable etch. A star marks what is bound to the surface. Each gas is the one written molecule, though some would condense or form dimers, as those of Al and Ga do strongly. Plane-wave PAW DFT on slabs in the DFT code, with no zero-point terms. A learned potential proposed the structures, r²SCAN+rVV10 converged them, and any other method is a single point on those. This sort missed our check against the temperatures at which chlorosilanes begin to exchange Cl for F on fluoride powders, which tests only an order. Over 14 cases, the path's highest point over the free reagent in r²SCAN+rVV10 put 16 of 22 like pairs (73%) in the measured order, where the mark was 75% and chance gives 50%. No other reagent or sort of surface was tested. Si(CH₃)₄, which doesn't react, lay above SiCl₄ on 5 of the 5 fluorides that have both values, where the mark was 5 of 6. No single step's measured barrier was found. RPBE has no dispersion term, so can put a state that dispersion binds, as it does a large adsorbed molecule, far too high. The methods' agreement is therefore also counted without it. A value “on a cluster” is a hybrid's on the slab, corrected to the named method on a cluster that is cut from it, and so isn't independent of that hybrid's. A search with twice the effort and another seed led DFT to a highest saddle or a product over 0.1 eV lower in 8 of 28 repeated cases (by up to 1.19 eV), and to another sort of outcome in 3. On bare oxides alone, it found a lower one in 4 of 7. "}, {"for": ["In(CH₃)₃"], "about": "A model of a step in thermal atomic layer etching. Materials and reagents are varied systematically, so this pair needn't be a known or workable etch. A star marks what is bound to the surface. Each gas is the one written molecule, though some would condense or form dimers, as those of Al and Ga do strongly. Plane-wave PAW DFT on slabs in the DFT code, with no zero-point terms. A learned potential proposed the structures, r²SCAN+rVV10 converged them, and any other method is a single point on those. This sort missed our check against the temperatures at which chlorosilanes begin to exchange Cl for F on fluoride powders, which tests only an order. Over 14 cases, the path's highest point over the free reagent in r²SCAN+rVV10 put 16 of 22 like pairs (73%) in the measured order, where the mark was 75% and chance gives 50%. No other reagent or sort of surface was tested. Si(CH₃)₄, which doesn't react, lay above SiCl₄ on 5 of the 5 fluorides that have both values, where the mark was 5 of 6. No single step's measured barrier was found. RPBE has no dispersion term, so can put a state that dispersion binds, as it does a large adsorbed molecule, far too high. The methods' agreement is therefore also counted without it. A search with twice the effort and another seed led DFT to a highest saddle or a product over 0.1 eV lower in 8 of 28 repeated cases (by up to 1.19 eV), and to another sort of outcome in 3. On bare oxides alone, it found a lower one in 4 of 7. "}], "members": [{"member": "Al(CH₃)₃", "note": "F* + Al(CH₃)₃ → CH₃* + AlF(CH₃)₂. The gas is bound as an adduct, by its Al to the surface's F.", "r²SCAN+rVV10": -0.49, "CCSD(T) on a cluster": -0.46, "HSE06-D3(BJ)": -0.49, "rev-vdW-DF2": -0.38, "RPBE": 0.17, "ωB97M-V": -0.49}, {"member": "AlCl(CH₃)₂", "note": "F* + AlCl(CH₃)₂ → CH₃* + AlFCl(CH₃). The gas is bound as an adduct, by its Al to the surface's F.", "r²SCAN+rVV10": -0.59, "CCSD(T) on a cluster": -0.56, "HSE06-D3(BJ)": -0.59, "rev-vdW-DF2": -0.45, "RPBE": 0.16, "ωB97M-V": -0.6}, {"member": "AlF(CH₃)₂", "note": "F* + AlF(CH₃)₂ → CH₃* + AlF₂(CH₃). The gas is bound as an adduct, by its Al to the surface's F.", "r²SCAN+rVV10": -0.62, "CCSD(T) on a cluster": -0.57, "HSE06-D3(BJ)": -0.58, "rev-vdW-DF2": -0.46, "RPBE": 0.04, "ωB97M-V": -0.59}, {"member": "B(CH₃)₃", "note": "F* + B(CH₃)₃ → CH₃* + BF(CH₃)₂.", "r²SCAN+rVV10": -0.32, "CCSD(T) on a cluster": -0.32, "HSE06-D3(BJ)": -0.32, "rev-vdW-DF2": -0.26, "RPBE": 0.24, "ωB97M-V": -0.33}, {"member": "Ga(CH₃)₃", "note": "F* + Ga(CH₃)₃ → CH₃* + GaF(CH₃)₂.", "r²SCAN+rVV10": -0.43, "CCSD(T) on a cluster": -0.4, "HSE06-D3(BJ)": -0.42, "rev-vdW-DF2": -0.32, "RPBE": 0.25, "ωB97M-V": -0.42}, {"member": "In(CH₃)₃", "note": "F* + In(CH₃)₃ → CH₃* + InF(CH₃)₂.", "r²SCAN+rVV10": -0.49, "HSE06-D3(BJ)": -0.49, "rev-vdW-DF2": -0.36, "RPBE": 0.27, "ωB97M-V": -0.49}, {"member": "Si(CH₃)₄", "note": "F* + Si(CH₃)₄ → CH₃* + SiF(CH₃)₃.", "r²SCAN+rVV10": -0.35, "CCSD(T) on a cluster": -0.36, "HSE06-D3(BJ)": -0.4, "rev-vdW-DF2": -0.29, "RPBE": 0.23, "ωB97M-V": -0.37}, {"member": "Sn(CH₃)₄", "note": "F* + Sn(CH₃)₄ → CH₃* + SnF(CH₃)₃.", "r²SCAN+rVV10": -0.42, "CCSD(T) on a cluster": -0.42, "HSE06-D3(BJ)": -0.46, "rev-vdW-DF2": -0.33, "RPBE": 0.36, "ωB97M-V": -0.43}, {"member": "Zn(CH₃)₂", "note": "F* + Zn(CH₃)₂ → CH₃* + ZnF(CH₃).", "r²SCAN+rVV10": -0.37, "CCSD(T) on a cluster": -0.36, "HSE06-D3(BJ)": -0.37, "rev-vdW-DF2": -0.26, "RPBE": 0.28, "ωB97M-V": -0.36}], "agreement": {"margin": 0.03, "all methods but CCSD(T) on a cluster and RPBE": {"on_each_member's_sign": {"agree": 9, "disagree": 0}, "on_each_pair's_order": {"agree": 27, "disagree": 0, "too_close_to_tell": 9}}, "all methods": {"on_each_member's_sign": {"agree": 0, "disagree": 9}, "on_each_pair's_order": {"agree": 17, "disagree": 6, "too_close_to_tell": 13}}, "HSE06-D3(BJ) against r²SCAN+rVV10": {"on_each_member's_sign": {"agree": 9, "disagree": 0}, "on_each_pair's_order": {"agree": 28, "disagree": 0, "too_close_to_tell": 8}, "mean_difference": -0.00444, "mean_absolute_difference_as_percent_of_the_mean_size": 3.4, "mean_absolute_difference_in_changes_between_members_as_percent_of_their_mean_size": 22.9}, "rev-vdW-DF2 against r²SCAN+rVV10": {"on_each_member's_sign": {"agree": 9, "disagree": 0}, "on_each_pair's_order": {"agree": 28, "disagree": 0, "too_close_to_tell": 8}, "mean_difference": 0.108, "mean_absolute_difference_as_percent_of_the_mean_size": 23.8, "mean_absolute_difference_in_changes_between_members_as_percent_of_their_mean_size": 32.3}, "ωB97M-V against r²SCAN+rVV10": {"on_each_member's_sign": {"agree": 9, "disagree": 0}, "on_each_pair's_order": {"agree": 30, "disagree": 0, "too_close_to_tell": 6}, "mean_difference": 0.0, "mean_absolute_difference_as_percent_of_the_mean_size": 2.5, "mean_absolute_difference_in_changes_between_members_as_percent_of_their_mean_size": 13.9}, "RPBE against r²SCAN+rVV10": {"on_each_member's_sign": {"agree": 0, "disagree": 9}, "on_each_pair's_order": {"agree": 19, "disagree": 5, "too_close_to_tell": 12}, "mean_difference": 0.676, "mean_absolute_difference_as_percent_of_the_mean_size": 149.0, "mean_absolute_difference_in_changes_between_members_as_percent_of_their_mean_size": 73.5}, "CCSD(T) on a cluster against r²SCAN+rVV10": {"on_each_member's_sign": {"agree": 8, "disagree": 0}, "on_each_pair's_order": {"agree": 24, "disagree": 0, "too_close_to_tell": 4}, "mean_difference": 0.0175, "mean_absolute_difference_as_percent_of_the_mean_size": 4.5, "mean_absolute_difference_in_changes_between_members_as_percent_of_their_mean_size": 18.5}}}, {"quantity": "the reaction energy, in eV", "methods_and_checks": [{"for": ["Al(CH₃)₃", "AlCl(CH₃)₂", "AlF(CH₃)₂", "B(CH₃)₃", "Ga(CH₃)₃", "Si(CH₃)₄", "Sn(CH₃)₄", "Zn(CH₃)₂"], "about": "A model of a step in thermal atomic layer etching. Materials and reagents are varied systematically, so this pair needn't be a known or workable etch. A star marks what is bound to the surface. Each gas is the one written molecule, though some would condense or form dimers, as those of Al and Ga do strongly. Plane-wave PAW DFT on slabs in the DFT code, with no zero-point terms. A learned potential proposed the structures, r²SCAN+rVV10 converged them, and any other method is a single point on those. This sort missed our check against the temperatures at which chlorosilanes begin to exchange Cl for F on fluoride powders, which tests only an order. Over 14 cases, the path's highest point over the free reagent in r²SCAN+rVV10 put 16 of 22 like pairs (73%) in the measured order, where the mark was 75% and chance gives 50%. No other reagent or sort of surface was tested. Si(CH₃)₄, which doesn't react, lay above SiCl₄ on 5 of the 5 fluorides that have both values, where the mark was 5 of 6. No single step's measured barrier was found. RPBE has no dispersion term, so can put a state that dispersion binds, as it does a large adsorbed molecule, far too high. The methods' agreement is therefore also counted without it. A value “on a cluster” is a hybrid's on the slab, corrected to the named method on a cluster that is cut from it, and so isn't independent of that hybrid's. A search with twice the effort and another seed led DFT to a highest saddle or a product over 0.1 eV lower in 8 of 28 repeated cases (by up to 1.19 eV), and to another sort of outcome in 3. On bare oxides alone, it found a lower one in 4 of 7. "}, {"for": ["In(CH₃)₃"], "about": "A model of a step in thermal atomic layer etching. Materials and reagents are varied systematically, so this pair needn't be a known or workable etch. A star marks what is bound to the surface. Each gas is the one written molecule, though some would condense or form dimers, as those of Al and Ga do strongly. Plane-wave PAW DFT on slabs in the DFT code, with no zero-point terms. A learned potential proposed the structures, r²SCAN+rVV10 converged them, and any other method is a single point on those. This sort missed our check against the temperatures at which chlorosilanes begin to exchange Cl for F on fluoride powders, which tests only an order. Over 14 cases, the path's highest point over the free reagent in r²SCAN+rVV10 put 16 of 22 like pairs (73%) in the measured order, where the mark was 75% and chance gives 50%. No other reagent or sort of surface was tested. Si(CH₃)₄, which doesn't react, lay above SiCl₄ on 5 of the 5 fluorides that have both values, where the mark was 5 of 6. No single step's measured barrier was found. RPBE has no dispersion term, so can put a state that dispersion binds, as it does a large adsorbed molecule, far too high. The methods' agreement is therefore also counted without it. A search with twice the effort and another seed led DFT to a highest saddle or a product over 0.1 eV lower in 8 of 28 repeated cases (by up to 1.19 eV), and to another sort of outcome in 3. On bare oxides alone, it found a lower one in 4 of 7. "}], "members": [{"member": "Al(CH₃)₃", "note": "F* + Al(CH₃)₃ → CH₃* + AlF(CH₃)₂.", "r²SCAN+rVV10": -0.74, "CCSD(T) on a cluster": -0.74, "HSE06-D3(BJ)": -0.77, "rev-vdW-DF2": -0.82, "RPBE": -0.71, "ωB97M-V": -0.77}, {"member": "AlCl(CH₃)₂", "note": "F* + AlCl(CH₃)₂ → CH₃* + AlFCl(CH₃).", "r²SCAN+rVV10": -0.58, "CCSD(T) on a cluster": -0.6, "HSE06-D3(BJ)": -0.61, "rev-vdW-DF2": -0.65, "RPBE": -0.55, "ωB97M-V": -0.61}, {"member": "AlF(CH₃)₂", "note": "F* + AlF(CH₃)₂ → CH₃* + AlF₂(CH₃).", "r²SCAN+rVV10": -0.6, "CCSD(T) on a cluster": -0.63, "HSE06-D3(BJ)": -0.64, "rev-vdW-DF2": -0.67, "RPBE": -0.56, "ωB97M-V": -0.63}, {"member": "B(CH₃)₃", "note": "F* + B(CH₃)₃ → CH₃* + BF(CH₃)₂.", "r²SCAN+rVV10": -0.22, "CCSD(T) on a cluster": -0.19, "HSE06-D3(BJ)": -0.28, "rev-vdW-DF2": -0.29, "RPBE": -0.22, "ωB97M-V": -0.26}, {"member": "Ga(CH₃)₃", "note": "F* + Ga(CH₃)₃ → CH₃* + GaF(CH₃)₂.", "r²SCAN+rVV10": 0.02, "CCSD(T) on a cluster": 0.1, "HSE06-D3(BJ)": -0.01, "rev-vdW-DF2": -0.07, "RPBE": -0.01, "ωB97M-V": 0.02}, {"member": "In(CH₃)₃", "note": "F* + In(CH₃)₃ → CH₃* + InF(CH₃)₂.", "r²SCAN+rVV10": 0.05, "HSE06-D3(BJ)": 0.05, "rev-vdW-DF2": -0.05, "RPBE": 0.01, "ωB97M-V": 0.09}, {"member": "Si(CH₃)₄", "note": "F* + Si(CH₃)₄ → CH₃* + SiF(CH₃)₃.", "r²SCAN+rVV10": -0.27, "CCSD(T) on a cluster": -0.23, "HSE06-D3(BJ)": -0.28, "rev-vdW-DF2": -0.3, "RPBE": -0.23, "ωB97M-V": -0.3}, {"member": "Sn(CH₃)₄", "note": "F* + Sn(CH₃)₄ → CH₃* + SnF(CH₃)₃.", "r²SCAN+rVV10": 0.24, "CCSD(T) on a cluster": 0.37, "HSE06-D3(BJ)": 0.24, "rev-vdW-DF2": 0.17, "RPBE": 0.2, "ωB97M-V": 0.26}, {"member": "Zn(CH₃)₂", "note": "F* + Zn(CH₃)₂ → CH₃* + ZnF(CH₃).", "r²SCAN+rVV10": 0.25, "CCSD(T) on a cluster": 0.33, "HSE06-D3(BJ)": 0.2, "rev-vdW-DF2": 0.15, "RPBE": 0.22, "ωB97M-V": 0.23}], "agreement": {"margin": 0.03, "all methods but CCSD(T) on a cluster and RPBE": {"on_each_member's_sign": {"agree": 7, "disagree": 1, "too_close_to_tell": 1}, "on_each_pair's_order": {"agree": 32, "disagree": 0, "too_close_to_tell": 4}}, "all methods": {"on_each_member's_sign": {"agree": 7, "disagree": 2}, "on_each_pair's_order": {"agree": 32, "disagree": 0, "too_close_to_tell": 4}}, "HSE06-D3(BJ) against r²SCAN+rVV10": {"on_each_member's_sign": {"agree": 8, "disagree": 0, "too_close_to_tell": 1}, "on_each_pair's_order": {"agree": 32, "disagree": 0, "too_close_to_tell": 4}, "mean_difference": -0.0278, "mean_absolute_difference_as_percent_of_the_mean_size": 8.4, "mean_absolute_difference_in_changes_between_members_as_percent_of_their_mean_size": 5.6}, "rev-vdW-DF2 against r²SCAN+rVV10": {"on_each_member's_sign": {"agree": 7, "disagree": 1, "too_close_to_tell": 1}, "on_each_pair's_order": {"agree": 32, "disagree": 0, "too_close_to_tell": 4}, "mean_difference": -0.0756, "mean_absolute_difference_as_percent_of_the_mean_size": 22.9, "mean_absolute_difference_in_changes_between_members_as_percent_of_their_mean_size": 5.2}, "ωB97M-V against r²SCAN+rVV10": {"on_each_member's_sign": {"agree": 8, "disagree": 0, "too_close_to_tell": 1}, "on_each_pair's_order": {"agree": 33, "disagree": 0, "too_close_to_tell": 3}, "mean_difference": -0.0133, "mean_absolute_difference_as_percent_of_the_mean_size": 8.1, "mean_absolute_difference_in_changes_between_members_as_percent_of_their_mean_size": 6.7}, "RPBE against r²SCAN+rVV10": {"on_each_member's_sign": {"agree": 7, "disagree": 0, "too_close_to_tell": 2}, "on_each_pair's_order": {"agree": 32, "disagree": 0, "too_close_to_tell": 4}, "mean_difference": 0.0, "mean_absolute_difference_as_percent_of_the_mean_size": 9.4, "mean_absolute_difference_in_changes_between_members_as_percent_of_their_mean_size": 9.2}, "CCSD(T) on a cluster against r²SCAN+rVV10": {"on_each_member's_sign": {"agree": 7, "disagree": 0, "too_close_to_tell": 1}, "on_each_pair's_order": {"agree": 26, "disagree": 0, "too_close_to_tell": 2}, "mean_difference": 0.0387, "mean_absolute_difference_as_percent_of_the_mean_size": 14.0, "mean_absolute_difference_in_changes_between_members_as_percent_of_their_mean_size": 14.4}}}]}